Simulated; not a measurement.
{"formula": "ZnCr2O4", "space_group": "Fd-3m", "property": "the optical frequencies, with the atoms that move in each", "method": {"name": "lattice dynamics at Γ, starting from the crystal as relaxed in r²SCAN+rVV10", "program": "our DFT code", "run_in": "r²SCAN+rVV10", "as_run": ["Our DFT code calculated the vibrations at Γ from displacements in r²SCAN+rVV10, for the relaxed crystal, in its magnetic order and averaged over that order's domains."], "in_general": "The harmonic frequencies at the zone centre of the primitive cell are calculated in the ground state's own method and magnetic order, for a metal or an insulator. They leave out the longitudinal shift, anharmonicity and the rest of the zone, so they can't show that a crystal is stable. Against 15 or more crystals' measurements, r²SCAN's and HSE06's highest frequency was typically 2 or 3% off, more if soft. Our DFT code gives the force constants, or VASP the forces on displaced atoms, from which our own scripts take them. The scripts impose the crystal's symmetry and the acoustic sum rule, and find the modes."}, "notes": ["Our DFT code calculated the vibrations at Γ from displacements in r²SCAN+rVV10, for the relaxed crystal, in its magnetic order and averaged over that order's domains."], "structure": {"origin_choice": 2, "cell": {"a": 8.294}, "sites": [["Zn", "8a", 0.125, 0.125, 0.125], ["Cr", "16d", 0.5, 0.5, 0.5], ["O", "32e", 0.261, 0.261, 0.261]], "relaxed_in": "r²SCAN+rVV10", "starting_structure": "a measured one from the Crystallography Open Database"}, "values": {"lowest_optical_vibration_at_Γ_in_cm⁻¹": 182, "highest_vibration_at_Γ_without_the_longitudinal_shift_in_cm⁻¹": 694}, "notes_on_the_results": {"notes": ["Optical vibrations at Γ in cm⁻¹, each with the element that has the largest share of its kinetic energy: 182 (×3, 55% Zn), 184 (×3, 95% Zn), 206 (×3, 78% Cr), 306 (×2, 96% Cr), 362 (×3, 70% Cr), 437 (×3, 100% O), 446 (92% Cr), 457 (×2, 100% O), 466 (×3, 78% O), 492 (×3, 66% O), 492 (×2, 96% O), 515 (×3, 96% O), 609 (×3, 99% O), 617 (×3, 78% O), 664 (92% O), 694 (100% O). In a polar crystal these are the transverse frequencies.", "Each element's frequency in cm⁻¹, if one of its atoms moved in every primitive cell, all in step, with the other atoms held, as a root mean square over sites and directions: Zn 212, Cr 347 and O 509. The root mean square of all the frequencies at Γ, with the three acoustic ones as zero, is 435 cm⁻¹."]}, "run_times": {"this_calculation": ["Our DFT code, r²SCAN+rVV10 finite-difference Γ-point phonons with their ground state (28 atoms, 64 k-points, spin-polarised): 28 min on 16 vCPUs (Intel Xeon)."]}}